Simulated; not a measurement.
{"formula": "Y(SeO4)Cl", "space_group": "C2/m", "property": "band gap", "method": {"name": "HSE06, without phonons or spin–orbit coupling, but for the values that name the coupling", "program": "dft", "known_error": "In our tests on crystals other than halides to which it gave 4 to 6 eV, HSE06 missed 14 measured band gaps by 0.4 eV on average, nearly always too narrow, and 28 edges of absorption by as much, either way."}, "structure": {"cell": {"a": 9.9, "b": 7.064, "c": 6.609, "beta": 104.56}, "sites": [["Y", "4i", 0.2231, 0, 0.1273], ["Se", "4i", 0.3638, 0, 0.7307], ["Cl", "4i", 0.0204, 0, 0.7646], ["O", "4i", 0.2774, 0, 0.4884], ["O", "4i", 0.4694, 0, 0.241], ["O", "8j", 0.1873, 0.3223, 0.1397]], "relaxed_in": "r²SCAN", "starting_structure": "a calculated one from the Open Quantum Materials Database"}, "values": {"band_gap_eV": 4.62, "gap_type": "direct", "valence_top_at": "Γ", "conduction_bottom_at": "Γ", "least_direct_gap_eV": 4.62, "band_gap_with_spin_orbit_eV": 4.62}, "ground_state": {"method": "r²SCAN", "program": "dft", "energy_above_hull_meV_per_atom": 0, "band_gap_eV": 3.57, "magnetic_order": "none"}, "notes_on_the_results": {"notes": ["Spin–orbit coupling doesn't change the gap in r²SCAN on this structure, and so is taken not to change HSE06's."]}, "run_times": {"this_property": ["HSE06 single point with band energies (14 atoms, 3×3×3 k-mesh, bands at 8 k-points): 20 s on 16 vCPUs (Intel Xeon).", "r²SCAN+SOC single point with band energies (14 atoms, 48 k-points, with a search for the band edges over many further k-points): 23 s on 16 vCPUs (Intel Xeon).", "Together these used 11 vCPU-minutes.", "Of these, the runs added for a study of the band edges with spin–orbit coupling (methods run: r²SCAN+SOC) used 6.1 vCPU-minutes.", "A calculation may also rest on runs that weren't added for it."]}}